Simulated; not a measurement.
{"material": "amorphous Al₀.₈Si₀.₂O₀.₃₆N₀.₈₃ on InAlAs₂", "family": "amorphous insulators on silicon, germanium and other cubic channels", "design": {"channel": "InAlAs2", "host": "Al", "guest": "Si", "share": 0.2, "nitrogen": 0.7}, "what": "one periodic stack of amorphous Al₀.₈Si₀.₂O₀.₃₆N₀.₈₃ and InAlAs₂(001), with two interfaces", "formula": "Al93In24As40N77O34Si17", "method": "A stack is periodic, with two abrupt interfaces on InAlAs₂(001), and has no native oxide, interlayer, hydrogen or fixed charge. Both of the channel's faces end in Al and In. The insulator has just enough extra anions to take the electrons of the faces' cut bonds. The channel is an unstrained, ordered cell of eight atoms, and not a random alloy. The insulator was melted and quenched between the faces by the learned potential PET-MAD, with every mass set to 25 u, under restraints that keep the channel whole, its back bonds free of anions, the anions apart and the film unpolarised. Then r²SCAN relaxed it for up to about eight steps at one k-point, with the channel's inner planes held, and lined up the two sides by the potentials at their atoms. The insulator's edges are medians over 6 cells of the glass alone, which PET-MAD quenched and r²SCAN relaxed. They are from PBE0 with 1/ε∞ of exact exchange, in one snapshot of PET-MAD's zero-point and 300 K vibrations. The channel's edges are HSE06's at r²SCAN's lattice, with the valence edge raised as spin–orbit coupling raises r²SCAN's. The code is our DFT code, but for the channel's lattice and spin–orbit shift and the glass's ε∞, which are VASP's.", "check_against_measurements": {"summary": "This method failed its check, against internal photoemission from one group on 12 channels and photoemission from seven groups on silicon. Between channels, a change in the insulator's conduction edge over the channel's valence edge was 0.68 eV off (root mean square), where 0.5 was allowed and predicting no change gives 0.70. A change of insulator was 0.69 eV off for electrons, against 0.64, and 0.87 for holes, against 0.92. Without silica, both were about twice as far off as predicting no change. Against internal photoemission, the conduction edges of insulators other than silica lay 0.5 eV too low on silicon, on average, and 0.5 eV too high on germanium. Barriers for holes were 0.7 eV too high on average, and Al₂O₃'s and HfO₂'s on silicon 0.9 to 2.3 eV too high. Nine of the alloy channels weren't compared, SiGe among them. The channel's gap, which the barrier for electrons subtracts, is unchecked, as are the density, the permittivity and the bonds.", "properties": {}}, "caveats": ["The potential feels no long-range field, and it sets where the ions near the interface end up, and so the interface's dipole. Melting eight pairs again in r²SCAN moved their mean barriers by up to 0.7 eV, and the standard errors leave that out.", "A stack has a gap if r²SCAN gives it over 0.3 eV at its one k-point. The others are averaged in, and the mean is unsound if they are the majority.", "By our own rule, a cell is partly crystallised if its cations' strongest Bragg peak is over half a perfect crystal's. Glassy ones have 0.15 to 0.4 of it, and some lie between.", "The hybrid's gaps of these glasses can miss those of real films by about 2 eV either way. Silica's is 9.9 eV against a measured 8.9 (Afanas'ev and Stesmans, 2000)."], "this_stack": {"electron_barrier_ev": 0.92, "hole_barrier_ev": 2.28, "r2scan_gap_at_one_k_point_ev": 1.595}, "mean_of_all_stacks": {"electron_barrier_ev": 1.475, "hole_barrier_ev": 1.726, "percent_with_a_gap": 90.0}, "partly_crystallised": false, "strongest_bragg_peak_of_the_cations": 0.163, "mean_atom_of_the_channel_faces": {"bonds_to_insulator_anions": 2.0, "bonds_to_insulator_cations": 0.625, "bonds_along_the_face": 0.0, "share_with_under_four_bonds": 0.125}, "largest_force_left_ev_angstrom": 0.06, "quench_ps": 13.8, "structure_from_learned_potential": {"lattice_angstrom": [[11.771, 0.0, 0.0], [0.0, 11.771, 0.0], [0.0, 0.0, 33.336]], "sites_fractional": [["Al", 0.9972, 0.0194, 0.4373], ["In", 0.239, 0.2078, 0.4244], ["Al", 0.0167, 0.4795, 0.4415], ["In", 0.2013, 0.7314, 0.4367], ["Al", 0.5305, 0.9783, 0.4473], ["In", 0.7932, 0.3128, 0.4324], ["Al", 0.4898, 0.5527, 0.4719], ["In", 0.8076, 0.7787, 0.4396], ["As", 0.1272, 0.3716, 0.3921], ["As", 0.412, 0.1057, 0.3938], ["As", 0.1032, 0.8831, 0.3942], ["As", 0.3871, 0.6343, 0.4072], ["As", 0.6049, 0.393, 0.4041], ["As", 0.8822, 0.1385, 0.3929], ["As", 0.6313, 0.8601, 0.3988], ["As", 0.8997, 0.6157, 0.3977], ["Al", 0.0031, 0.2532, 0.3502], ["In", 0.2553, 0.9999, 0.3521], ["Al", 0.9976, 0.7473, 0.3514], ["In", 0.2639, 0.5094, 0.3546], ["Al", 0.5102, 0.255, 0.3549], ["In", 0.7475, 0.0012, 0.3532], ["Al", 0.5008, 0.748, 0.3561], ["In", 0.745, 0.5007, 0.3547], ["As", 0.1142, 0.125, 0.309], ["As", 0.3858, 0.375, 0.309], ["As", 0.1142, 0.625, 0.309], ["As", 0.3858, 0.875, 0.309], ["As", 0.6142, 0.125, 0.309], ["As", 0.8858, 0.375, 0.309], ["As", 0.6142, 0.625, 0.309], ["As", 0.8858, 0.875, 0.309], ["Al", 0.0, 0.0, 0.2648], ["In", 0.25, 0.25, 0.2648], ["Al", 0.0, 0.5, 0.2648], ["In", 0.25, 0.75, 0.2648], ["Al", 0.5, 0.0, 0.2648], ["In", 0.75, 0.25, 0.2648], ["Al", 0.5, 0.5, 0.2648], ["In", 0.75, 0.75, 0.2648], ["As", 0.1142, 0.375, 0.2207], ["As", 0.3858, 0.125, 0.2207], ["As", 0.1142, 0.875, 0.2207], ["As", 0.3858, 0.625, 0.2207], ["As", 0.6142, 0.375, 0.2207], ["As", 0.8858, 0.125, 0.2207], ["As", 0.6142, 0.875, 0.2207], ["As", 0.8858, 0.625, 0.2207], ["Al", 0.0, 0.25, 0.1765], ["In", 0.25, 0.0, 0.1765], ["Al", 0.0, 0.75, 0.1765], ["In", 0.25, 0.5, 0.1765], ["Al", 0.5, 0.25, 0.1765], ["In", 0.75, 0.0, 0.1765], ["Al", 0.5, 0.75, 0.1765], ["In", 0.75, 0.5, 0.1765], ["As", 0.1142, 0.125, 0.1324], ["As", 0.3858, 0.375, 0.1324], ["As", 0.1142, 0.625, 0.1324], ["As", 0.3858, 0.875, 0.1324], ["As", 0.6142, 0.125, 0.1324], ["As", 0.8858, 0.375, 0.1324], ["As", 0.6142, 0.625, 0.1324], ["As", 0.8858, 0.875, 0.1324], ["Al", 0.9986, 0.0043, 0.0869], ["In", 0.2442, 0.2588, 0.0889], ["Al", 0.0006, 0.5064, 0.0852], ["In", 0.2507, 0.747, 0.0848], ["Al", 0.499, 0.0037, 0.0898], ["In", 0.7518, 0.251, 0.0869], ["Al", 0.5073, 0.4951, 0.0869], ["In", 0.7438, 0.7559, 0.0865], ["As", 0.1325, 0.3911, 0.0413], ["As", 0.3966, 0.1412, 0.0486], ["As", 0.1045, 0.8747, 0.0371], ["As", 0.401, 0.6247, 0.042], ["As", 0.614, 0.3678, 0.04], ["As", 0.9098, 0.1484, 0.043], ["As", 0.6198, 0.901, 0.0429], ["As", 0.8771, 0.6329, 0.0414], ["Al", 0.0104, 0.2965, 0.9904], ["In", 0.2493, 0.0251, 0.0106], ["Al", 0.953, 0.7809, 0.9904], ["In", 0.2816, 0.5025, 0.9908], ["Al", 0.5461, 0.1957, 0.9931], ["In", 0.7748, 0.0286, 0.0002], ["Al", 0.5218, 0.7537, 0.0009], ["In", 0.7695, 0.4693, 0.9952], ["N", 0.3233, 0.4683, 0.7642], ["Al", 0.9846, 0.1983, 0.7139], ["N", 0.1415, 0.1395, 0.8788], ["N", 0.5791, 0.6957, 0.6936], ["N", 0.936, 0.9397, 0.6367], ["Al", 0.1163, 0.5647, 0.6759], ["N", 0.9354, 0.3691, 0.468], ["Al", 0.1333, 0.6223, 0.5143], ["Al", 0.1632, 0.8676, 0.5383], ["Al", 0.658, 0.7549, 0.8813], ["Al", 0.6293, 0.1853, 0.6124], ["N", 0.1951, 0.9083, 0.7413], ["N", 0.2144, 0.7573, 0.5023], ["Al", 0.2514, 0.2264, 0.8511], ["Al", 0.4628, 0.7799, 0.7852], ["N", 0.3894, 0.3255, 0.7067], ["Al", 0.9284, 0.026, 0.825], ["N", 0.807, 0.4472, 0.626], ["N", 0.1682, 0.8239, 0.5912], ["N", 0.2249, 0.2412, 0.6248], ["O", 0.7427, 0.2504, 0.6443], ["Al", 0.9657, 0.0892, 0.6331], ["N", 0.3872, 0.4969, 0.9308], ["Al", 0.4422, 0.6528, 0.9244], ["O", 0.2831, 0.0959, 0.9552], ["N", 0.7239, 0.405, 0.9272], ["N", 0.9688, 0.8183, 0.8832], ["O", 0.7779, 0.7001, 0.9088], ["Al", 0.1996, 0.4646, 0.8035], ["Al", 0.1897, 0.0216, 0.8489], ["O", 0.0224, 0.3648, 0.5919], ["O", 0.6903, 0.1893, 0.5594], ["N", 0.1314, 0.7397, 0.8185], ["N", 0.5932, 0.7955, 0.5511], ["Al", 0.3518, 0.3039, 0.5967], ["N", 0.7455, 0.2513, 0.8127], ["Al", 0.7861, 0.013, 0.7452], ["Al", 0.4148, 0.1298, 0.9306], ["Al", 0.0915, 0.2371, 0.78], ["Al", 0.6484, 0.4989, 0.8939], ["N", 0.783, 0.9834, 0.544], ["N", 0.227, 0.0049, 0.5232], ["Al", 0.0024, 0.1737, 0.8994], ["Al", 0.6704, 0.9098, 0.5784], ["O", 0.1877, 0.5049, 0.8574], ["N", 0.6618, 0.1677, 0.8857], ["N", 0.1545, 0.5599, 0.6233], ["Si", 0.0839, 0.8399, 0.8549], ["Al", 0.7111, 0.5226, 0.5924], ["N", 0.9759, 0.3232, 0.7493], ["N", 0.6567, 0.894, 0.9111], ["Al", 0.4623, 0.0568, 0.591], ["O", 0.0123, 0.8987, 0.5453], ["Al", 0.6278, 0.151, 0.7989], ["N", 0.8167, 0.7447, 0.5045], ["Si", 0.7002, 0.3841, 0.6589], ["O", 0.2955, 0.0511, 0.6808], ["O", 0.3619, 0.6897, 0.5977], ["N", 0.0636, 0.9519, 0.8203], ["Al", 0.4003, 0.9449, 0.6687], ["Al", 0.8714, 0.616, 0.5267], ["Al", 0.9226, 0.6748, 0.8971], ["N", 0.3116, 0.1739, 0.4846], ["N", 0.4187, 0.6472, 0.814], ["N", 0.3269, 0.7001, 0.8902], ["Al", 0.2497, 0.0804, 0.6301], ["Si", 0.3587, 0.5058, 0.5349], ["N", 0.9782, 0.5235, 0.6972], ["Al", 0.483, 0.5045, 0.6348], ["Al", 0.8273, 0.8547, 0.6586], ["Al", 0.5168, 0.5686, 0.8469], ["Al", 0.6551, 0.2575, 0.9302], ["N", 0.0734, 0.5213, 0.778], ["N", 0.168, 0.5521, 0.9483], ["Al", 0.5236, 0.9286, 0.9431], ["Si", 0.3112, 0.4468, 0.7094], ["Si", 0.1783, 0.1274, 0.5037], ["N", 0.8882, 0.9405, 0.4659], ["N", 0.0055, 0.5895, 0.5437], ["N", 0.5202, 0.4105, 0.8696], ["N", 0.675, 0.7594, 0.8281], ["O", 0.5092, 0.0562, 0.9716], ["Al", 0.2495, 0.7838, 0.7173], ["Si", 0.7457, 0.6393, 0.8097], ["N", 0.4096, 0.0543, 0.7533], ["Si", 0.4109, 0.0194, 0.8047], ["Al", 0.6277, 0.3652, 0.8267], ["Al", 0.8475, 0.5447, 0.6742], ["N", 0.7748, 0.8855, 0.7121], ["N", 0.9089, 0.1727, 0.5896], ["Al", 0.0113, 0.6525, 0.7955], ["O", 0.5456, 0.1592, 0.6897], ["O", 0.1643, 0.6756, 0.7036], ["N", 0.4396, 0.9922, 0.9011], ["O", 0.32, 0.2931, 0.5468], ["N", 0.3915, 0.4344, 0.4919], ["Al", 0.0467, 0.4151, 0.8608], ["N", 0.6362, 0.0696, 0.4719], ["Al", 0.3726, 0.7719, 0.5004], ["O", 0.6442, 0.0818, 0.7498], ["O", 0.973, 0.1591, 0.8019], ["O", 0.6094, 0.0311, 0.605], ["Al", 0.7782, 0.0387, 0.4841], ["N", 0.2225, 0.5371, 0.5487], ["Al", 0.2499, 0.0528, 0.733], ["N", 0.4323, 0.6335, 0.5224], ["Al", 0.2971, 0.8179, 0.6178], ["Si", 0.0362, 0.4507, 0.7354], ["N", 0.305, 0.0983, 0.8235], ["N", 0.3844, 0.5498, 0.6773], ["Al", 0.6674, 0.7006, 0.5158], ["Al", 0.9871, 0.2378, 0.4911], ["N", 0.9309, 0.4181, 0.9694], ["Al", 0.8867, 0.8807, 0.5187], ["N", 0.5916, 0.6067, 0.6112], ["Al", 0.878, 0.4031, 0.9157], ["Si", 0.2736, 0.5718, 0.5977], ["N", 0.4113, 0.9107, 0.477], ["N", 0.6733, 0.5212, 0.8315], ["Al", 0.0206, 0.5383, 0.9495], ["N", 0.5348, 0.5113, 0.7525], ["Al", 0.045, 0.907, 0.6001], ["N", 0.1585, 0.3207, 0.8196], ["N", 0.3231, 0.2677, 0.8993], ["Si", 0.3647, 0.023, 0.5067], ["N", 0.0847, 0.1308, 0.4633], ["Al", 0.7354, 0.7931, 0.9496], ["Al", 0.198, 0.1908, 0.9276], ["N", 0.5673, 0.634, 0.8941], ["Al", 0.0915, 0.8577, 0.7764], ["O", 0.6936, 0.1821, 0.9762], ["Al", 0.5012, 0.6868, 0.5718], ["Al", 0.0904, 0.2258, 0.5881], ["N", 0.8566, 0.8893, 0.9632], ["Al", 0.6241, 0.8373, 0.7161], ["N", 0.352, 0.7973, 0.6713], ["N", 0.0596, 0.2103, 0.9501], ["O", 0.0969, 0.2135, 0.5328], ["O", 0.1072, 0.0628, 0.6075], ["Al", 0.5841, 0.0314, 0.8788], ["N", 0.7994, 0.9828, 0.798], ["N", 0.5004, 0.2687, 0.9445], ["N", 0.169, 0.4212, 0.7007], ["Al", 0.4621, 0.3653, 0.7545], ["O", 0.3781, 0.876, 0.8116], ["N", 0.4652, 0.2034, 0.6138], ["Al", 0.6697, 0.9028, 0.8072], ["Si", 0.5257, 0.0675, 0.7242], ["Si", 0.4132, 0.5817, 0.7684], ["O", 0.6505, 0.7084, 0.9797], ["N", 0.9981, 0.2269, 0.6605], ["N", 0.5667, 0.3797, 0.6437], ["O", 0.5257, 0.2698, 0.5041], ["N", 0.1406, 0.1728, 0.7286], ["Al", 0.67, 0.7026, 0.6473], ["N", 0.467, 0.0617, 0.538], ["O", 0.9727, 0.7646, 0.7583], ["Si", 0.6487, 0.5689, 0.7284], ["Si", 0.4274, 0.6833, 0.6923], ["Al", 0.2506, 0.5613, 0.9033], ["Si", 0.8183, 0.1244, 0.5548], ["O", 0.964, 0.6792, 0.9522], ["Al", 0.0767, 0.5013, 0.5802], ["Al", 0.8651, 0.242, 0.7777], ["N", 0.9675, 0.5227, 0.8941], ["N", 0.9272, 0.3001, 0.8772], ["N", 0.8945, 0.065, 0.8797], ["Al", 0.1594, 0.2736, 0.6776], ["O", 0.1086, 0.5807, 0.4634], ["N", 0.5566, 0.0238, 0.8228], ["O", 0.8581, 0.1395, 0.733], ["Si", 0.3914, 0.2905, 0.5052], ["Si", 0.4309, 0.3651, 0.9115], ["O", 0.8601, 0.1602, 0.5074], ["O", 0.7397, 0.567, 0.5444], ["N", 0.819, 0.6969, 0.6704], ["N", 0.7431, 0.6465, 0.7566], ["O", 0.6175, 0.6276, 0.4737], ["Al", 0.8459, 0.7411, 0.7289], ["Al", 0.5842, 0.1418, 0.5173], ["Al", 0.8847, 0.9304, 0.9081], ["N", 0.36, 0.9664, 0.6151], ["N", 0.4377, 0.7976, 0.9545], ["Al", 0.8988, 0.3076, 0.6222], ["Al", 0.8029, 0.1968, 0.8642], ["N", 0.3865, 0.7068, 0.7416], ["O", 0.5797, 0.8535, 0.7654], ["O", 0.5331, 0.9481, 0.695], ["O", 0.7068, 0.8357, 0.6246], ["N", 0.7203, 0.4753, 0.698], ["Al", 0.3373, 0.857, 0.9084], ["N", 0.2142, 0.8846, 0.8743], ["Al", 0.4751, 0.2679, 0.6665], ["N", 0.385, 0.4701, 0.5912], ["O", 0.8812, 0.6417, 0.8228], ["O", 0.5385, 0.2829, 0.7899], ["Al", 0.2843, 0.7546, 0.8402]]}, "structure_after_r2scan": {"lattice_angstrom": [[11.771, 0.0, 0.0], [0.0, 11.771, 0.0], [0.0, 0.0, 33.336]], "sites_fractional": [["Al", 0.9864, 0.0137, 0.4389], ["In", 0.2309, 0.2017, 0.4257], ["Al", 0.0068, 0.4726, 0.4432], ["In", 0.1873, 0.7245, 0.4385], ["Al", 0.5185, 0.9743, 0.4483], ["In", 0.7815, 0.3062, 0.4345], ["Al", 0.4749, 0.5447, 0.4726], ["In", 0.7977, 0.7737, 0.4404], ["As", 0.1208, 0.367, 0.3939], ["As", 0.4061, 0.1049, 0.3954], ["As", 0.0971, 0.8806, 0.3955], ["As", 0.377, 0.6333, 0.409], ["As", 0.5978, 0.3877, 0.4043], ["As", 0.8741, 0.1354, 0.394], ["As", 0.6231, 0.8561, 0.4], ["As", 0.8951, 0.6139, 0.3986], ["Al", 0.9985, 0.2493, 0.3508], ["In", 0.2519, 0.9965, 0.3526], ["Al", 0.9948, 0.7451, 0.3517], ["In", 0.258, 0.5043, 0.3552], ["Al", 0.5059, 0.2516, 0.3548], ["In", 0.7423, 0.9957, 0.3536], ["Al", 0.4959, 0.7447, 0.3562], ["In", 0.7415, 0.4972, 0.3554], ["As", 0.1142, 0.125, 0.309], ["As", 0.3858, 0.375, 0.309], ["As", 0.1142, 0.625, 0.309], ["As", 0.3858, 0.875, 0.309], ["As", 0.6142, 0.125, 0.309], ["As", 0.8858, 0.375, 0.309], ["As", 0.6142, 0.625, 0.309], ["As", 0.8858, 0.875, 0.309], ["Al", 0.0, 0.0, 0.2648], ["In", 0.25, 0.25, 0.2648], ["Al", 0.0, 0.5, 0.2648], ["In", 0.25, 0.75, 0.2648], ["Al", 0.5, 0.0, 0.2648], ["In", 0.75, 0.25, 0.2648], ["Al", 0.5, 0.5, 0.2648], ["In", 0.75, 0.75, 0.2648], ["As", 0.1142, 0.375, 0.2207], ["As", 0.3858, 0.125, 0.2207], ["As", 0.1142, 0.875, 0.2207], ["As", 0.3858, 0.625, 0.2207], ["As", 0.6142, 0.375, 0.2207], ["As", 0.8858, 0.125, 0.2207], ["As", 0.6142, 0.875, 0.2207], ["As", 0.8858, 0.625, 0.2207], ["Al", 0.0, 0.25, 0.1765], ["In", 0.25, 0.0, 0.1765], ["Al", 0.0, 0.75, 0.1765], ["In", 0.25, 0.5, 0.1765], ["Al", 0.5, 0.25, 0.1765], ["In", 0.75, 0.0, 0.1765], ["Al", 0.5, 0.75, 0.1765], ["In", 0.75, 0.5, 0.1765], ["As", 0.1142, 0.125, 0.1324], ["As", 0.3858, 0.375, 0.1324], ["As", 0.1142, 0.625, 0.1324], ["As", 0.3858, 0.875, 0.1324], ["As", 0.6142, 0.125, 0.1324], ["As", 0.8858, 0.375, 0.1324], ["As", 0.6142, 0.625, 0.1324], ["As", 0.8858, 0.875, 0.1324], ["Al", 0.9984, 0.0028, 0.0865], ["In", 0.2427, 0.2598, 0.0896], ["Al", 0.9991, 0.5061, 0.0853], ["In", 0.2479, 0.7481, 0.0852], ["Al", 0.4974, 0.0044, 0.0901], ["In", 0.7493, 0.2522, 0.0868], ["Al", 0.5046, 0.4954, 0.0872], ["In", 0.7422, 0.7564, 0.087], ["As", 0.1243, 0.3841, 0.0414], ["As", 0.3923, 0.1402, 0.0497], ["As", 0.0984, 0.8682, 0.037], ["As", 0.3923, 0.6203, 0.0428], ["As", 0.605, 0.3639, 0.0407], ["As", 0.9035, 0.1449, 0.0433], ["As", 0.6123, 0.8954, 0.0431], ["As", 0.8713, 0.6298, 0.042], ["Al", 0.996, 0.2883, 0.9915], ["In", 0.2468, 0.0176, 0.0129], ["Al", 0.9434, 0.7739, 0.9908], ["In", 0.2706, 0.4957, 0.9919], ["Al", 0.5331, 0.1859, 0.9939], ["In", 0.7659, 0.0225, 0.0016], ["Al", 0.5115, 0.746, 0.0017], ["In", 0.7583, 0.4688, 0.9968], ["N", 0.308, 0.4583, 0.7657], ["Al", 0.9687, 0.1888, 0.7153], ["N", 0.1281, 0.1296, 0.8806], ["N", 0.5636, 0.6847, 0.6954], ["N", 0.9196, 0.9316, 0.6385], ["Al", 0.1008, 0.5538, 0.6774], ["N", 0.9235, 0.3647, 0.4703], ["Al", 0.1193, 0.6174, 0.5164], ["Al", 0.1497, 0.861, 0.5403], ["Al", 0.6439, 0.7451, 0.8833], ["Al", 0.6155, 0.1775, 0.613], ["N", 0.1779, 0.8977, 0.7423], ["N", 0.2021, 0.7515, 0.5045], ["Al", 0.2364, 0.2163, 0.8526], ["Al", 0.4451, 0.7705, 0.7861], ["N", 0.3743, 0.3166, 0.7083], ["Al", 0.9141, 0.0157, 0.8265], ["N", 0.7905, 0.4382, 0.6279], ["N", 0.153, 0.8168, 0.5934], ["N", 0.2098, 0.232, 0.6261], ["O", 0.7264, 0.241, 0.6462], ["Al", 0.9493, 0.081, 0.6347], ["N", 0.3738, 0.487, 0.9326], ["Al", 0.4282, 0.6426, 0.9258], ["O", 0.2703, 0.0948, 0.9578], ["N", 0.7103, 0.3957, 0.9283], ["N", 0.9568, 0.8081, 0.8848], ["O", 0.7649, 0.6929, 0.9104], ["Al", 0.1842, 0.4537, 0.8051], ["Al", 0.1753, 0.0116, 0.8506], ["O", 0.0074, 0.3569, 0.5936], ["O", 0.677, 0.1825, 0.5608], ["N", 0.1173, 0.729, 0.8198], ["N", 0.5801, 0.7864, 0.5522], ["Al", 0.337, 0.2945, 0.5979], ["N", 0.7294, 0.2425, 0.8143], ["Al", 0.7708, 0.0033, 0.7468], ["Al", 0.4004, 0.1221, 0.9317], ["Al", 0.0757, 0.2262, 0.7815], ["Al", 0.6348, 0.4883, 0.8946], ["N", 0.7694, 0.9758, 0.5456], ["N", 0.2144, 0.9983, 0.5257], ["Al", 0.9885, 0.1642, 0.9005], ["Al", 0.6561, 0.9015, 0.5795], ["O", 0.1742, 0.4939, 0.8589], ["N", 0.6494, 0.1552, 0.8877], ["N", 0.1408, 0.549, 0.6251], ["Si", 0.0709, 0.8296, 0.8561], ["Al", 0.6949, 0.5121, 0.5934], ["N", 0.9599, 0.3127, 0.7511], ["N", 0.6404, 0.8842, 0.913], ["Al", 0.4488, 0.0485, 0.5926], ["O", 0.9982, 0.8907, 0.5472], ["Al", 0.612, 0.1412, 0.8007], ["N", 0.8041, 0.7366, 0.5058], ["Si", 0.6846, 0.3748, 0.6604], ["O", 0.2795, 0.0412, 0.6821], ["O", 0.3479, 0.6805, 0.5994], ["N", 0.05, 0.9419, 0.8218], ["Al", 0.3849, 0.936, 0.67], ["Al", 0.8578, 0.6064, 0.5273], ["Al", 0.9086, 0.6648, 0.8984], ["N", 0.2992, 0.1652, 0.4865], ["N", 0.4041, 0.638, 0.8154], ["N", 0.313, 0.6902, 0.8917], ["Al", 0.2349, 0.0709, 0.6311], ["Si", 0.3434, 0.4983, 0.5357], ["N", 0.9623, 0.513, 0.6989], ["Al", 0.4676, 0.4959, 0.6362], ["Al", 0.8107, 0.8459, 0.6602], ["Al", 0.5031, 0.5599, 0.8482], ["Al", 0.642, 0.2484, 0.9314], ["N", 0.0578, 0.5099, 0.7797], ["N", 0.1555, 0.5454, 0.9499], ["Al", 0.5085, 0.9203, 0.9449], ["Si", 0.2953, 0.437, 0.7109], ["Si", 0.165, 0.1198, 0.5055], ["N", 0.8774, 0.9341, 0.4675], ["N", 0.9915, 0.5849, 0.5461], ["N", 0.5067, 0.401, 0.8708], ["N", 0.6621, 0.7501, 0.8301], ["O", 0.4941, 0.0473, 0.9731], ["Al", 0.233, 0.774, 0.718], ["Si", 0.7311, 0.6302, 0.8114], ["N", 0.3933, 0.0429, 0.7549], ["Si", 0.3955, 0.0094, 0.8064], ["Al", 0.6123, 0.3572, 0.8275], ["Al", 0.832, 0.535, 0.6757], ["N", 0.7595, 0.8752, 0.714], ["N", 0.8947, 0.165, 0.5912], ["Al", 0.996, 0.6414, 0.7971], ["O", 0.5298, 0.1506, 0.6923], ["O", 0.149, 0.6651, 0.7048], ["N", 0.4245, 0.9829, 0.9029], ["O", 0.3069, 0.2857, 0.5481], ["N", 0.3764, 0.4267, 0.493], ["Al", 0.0314, 0.404, 0.8622], ["N", 0.6242, 0.0635, 0.4736], ["Al", 0.3603, 0.765, 0.5001], ["O", 0.6278, 0.0695, 0.7518], ["O", 0.9572, 0.1488, 0.8034], ["O", 0.5959, 0.0235, 0.6065], ["Al", 0.7666, 0.0325, 0.4845], ["N", 0.208, 0.5294, 0.5503], ["Al", 0.2332, 0.0422, 0.7342], ["N", 0.4174, 0.6255, 0.5237], ["Al", 0.2827, 0.8088, 0.619], ["Si", 0.0204, 0.44, 0.7371], ["N", 0.2899, 0.0884, 0.825], ["N", 0.3689, 0.5398, 0.679], ["Al", 0.6548, 0.6926, 0.5166], ["Al", 0.9747, 0.2316, 0.4923], ["N", 0.918, 0.4118, 0.9712], ["Al", 0.8731, 0.8733, 0.5201], ["N", 0.5762, 0.5973, 0.6126], ["Al", 0.8644, 0.394, 0.9174], ["Si", 0.2594, 0.5623, 0.5991], ["N", 0.3994, 0.9061, 0.4782], ["N", 0.6589, 0.5121, 0.833], ["Al", 0.0085, 0.5301, 0.9505], ["N", 0.5198, 0.5022, 0.7543], ["Al", 0.0291, 0.899, 0.6018], ["N", 0.1422, 0.3101, 0.8212], ["N", 0.3092, 0.2591, 0.9004], ["Si", 0.3513, 0.0172, 0.508], ["N", 0.0723, 0.1245, 0.4654], ["Al", 0.7234, 0.7868, 0.951], ["Al", 0.1839, 0.1838, 0.929], ["N", 0.5537, 0.6238, 0.8958], ["Al", 0.0761, 0.8465, 0.7779], ["O", 0.6803, 0.1736, 0.9778], ["Al", 0.487, 0.6782, 0.5726], ["Al", 0.0749, 0.2172, 0.5898], ["N", 0.8463, 0.882, 0.9645], ["Al", 0.6085, 0.8277, 0.7176], ["N", 0.3378, 0.7878, 0.6727], ["N", 0.0448, 0.2026, 0.9511], ["O", 0.084, 0.2059, 0.5348], ["O", 0.091, 0.0538, 0.61], ["Al", 0.5703, 0.0202, 0.8807], ["N", 0.7837, 0.9738, 0.7999], ["N", 0.4871, 0.2598, 0.9456], ["N", 0.153, 0.4108, 0.7028], ["Al", 0.4473, 0.3565, 0.7557], ["O", 0.3628, 0.8659, 0.8135], ["N", 0.4514, 0.1951, 0.6155], ["Al", 0.6542, 0.8923, 0.8087], ["Si", 0.5096, 0.0572, 0.7259], ["Si", 0.3978, 0.5717, 0.7699], ["O", 0.6417, 0.7012, 0.9819], ["N", 0.9823, 0.2191, 0.662], ["N", 0.5509, 0.3716, 0.646], ["O", 0.5123, 0.2636, 0.5063], ["N", 0.1246, 0.1628, 0.7301], ["Al", 0.6543, 0.6929, 0.6486], ["N", 0.4536, 0.055, 0.5397], ["O", 0.957, 0.7537, 0.7601], ["Si", 0.6338, 0.5593, 0.7299], ["Si", 0.4119, 0.6731, 0.6937], ["Al", 0.2368, 0.5514, 0.9045], ["Si", 0.8046, 0.1163, 0.5561], ["O", 0.9502, 0.6699, 0.9535], ["Al", 0.0621, 0.4936, 0.5816], ["Al", 0.8492, 0.2309, 0.7792], ["N", 0.9547, 0.5127, 0.8956], ["N", 0.9126, 0.2906, 0.8788], ["N", 0.8814, 0.0551, 0.881], ["Al", 0.1435, 0.2632, 0.679], ["O", 0.0967, 0.5747, 0.4657], ["N", 0.5411, 0.0132, 0.8245], ["O", 0.8427, 0.1292, 0.7345], ["Si", 0.3779, 0.2834, 0.5065], ["Si", 0.4173, 0.3558, 0.9125], ["O", 0.8476, 0.1536, 0.509], ["O", 0.7269, 0.558, 0.5461], ["N", 0.8022, 0.6873, 0.6723], ["N", 0.728, 0.6367, 0.7583], ["O", 0.6044, 0.6155, 0.4758], ["Al", 0.8305, 0.731, 0.7302], ["Al", 0.5708, 0.135, 0.5186], ["Al", 0.8759, 0.9214, 0.9096], ["N", 0.3461, 0.9574, 0.6165], ["N", 0.424, 0.7883, 0.956], ["Al", 0.8839, 0.2999, 0.6234], ["Al", 0.7886, 0.1868, 0.8655], ["N", 0.3698, 0.6961, 0.7428], ["O", 0.5637, 0.8415, 0.767], ["O", 0.5173, 0.9384, 0.6965], ["O", 0.6897, 0.8272, 0.6264], ["N", 0.7058, 0.4641, 0.7002], ["Al", 0.3243, 0.8467, 0.9097], ["N", 0.2002, 0.8742, 0.8761], ["Al", 0.4604, 0.2578, 0.6683], ["N", 0.37, 0.4608, 0.5928], ["O", 0.8666, 0.6314, 0.8246], ["O", 0.5223, 0.2735, 0.7912], ["Al", 0.2701, 0.7443, 0.8419]]}, "definitions": "The barrier for holes is the channel's valence edge less the insulator's, and that for electrons is the insulator's conduction edge less the channel's. By our own rule, the glass's valence edge passes over one filled level for every 20 anions, which in oxides usually puts it 0.2 to 0.7 eV under the highest, and with nitrogen can put it further. Its conduction edge passes over up to as many empty levels that are spread over fewer than ten atoms.", "run_times": ["r²SCAN and HSE06 on the channel's crystal in our DFT code (8 atoms): 322 s on 16 vCPUs (Intel Xeon).", "melt, quench and vibrations of the glass with PET-MAD, 6 runs (131 atoms): 1,709 to 1,812 s each on 4 vCPUs (Intel Xeon).", "r²SCAN relaxation of the glass in our DFT code, 6 runs (131 atoms): 104 to 210 s each on 16 vCPUs (AMD EPYC, Intel Xeon).", "levels of the glass in our DFT code, once with HSE06 and twice with dielectric-dependent PBE0, 6 runs (131 atoms): 132 to 283 s each on 16 vCPUs (AMD EPYC).", "melt and quench of the insulator on the channel with PET-MAD, 10 runs (285 atoms): 717 to 1,866 s each on 16 vCPUs (AMD EPYC, Intel Xeon).", "r²SCAN relaxation of the stack in our DFT code, 10 runs (285 atoms): 189 to 485 s each on 16 vCPUs (AMD EPYC, Intel Xeon)."]}